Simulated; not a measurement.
{"formula": "Rb3OCl", "space_group": "Pnma", "property": "band gap", "method": {"name": "HSE06, without phonons or spin–orbit coupling, but for the values that name the coupling", "program": "dft", "known_error": "In our tests on 150 semiconductors to which it gave 1 to 4 eV, HSE06 missed the measured gap by 0.3 eV on average, and was up to about 1 eV too narrow in ionic ones."}, "notes": ["Coordinates of k are in the reciprocal axes of the conventional cell."], "caution": "The crystal's structure or ground state is in some doubt; see the notes after the results.", "values": {"band_gap_eV": 2.65, "gap_type": "indirect", "valence_top_at": "zone-boundary point k = (0, 0.5, 0.5)", "conduction_bottom_at": "Γ", "least_direct_gap_eV": 2.8, "least_direct_gap_at": "Γ", "band_gap_with_spin_orbit_eV": 2.65}, "structure": {"cell": {"a": 8.578, "b": 4.293, "c": 15.475}, "sites": [["Rb", "4c", 0.0227, 0.25, 0.0972], ["Rb", "4c", 0.1668, 0.25, 0.5031], ["Rb", "4c", 0.3049, 0.25, 0.7887], ["O", "4c", 0.1747, 0.25, 0.9383], ["Cl", "4c", 0.408, 0.25, 0.1741]], "relaxed_in": "r²SCAN+rVV10", "starting_structure": "a calculated one from the Materials Project"}, "ground_state": {"method": "r²SCAN+rVV10", "program": "dft", "energy_above_hull_meV_per_atom": 0, "band_gap_eV": 1.84, "magnetic_order": "none"}, "notes_on_the_results": {"notes": ["Spin–orbit coupling doesn't change the gap in r²SCAN on this structure, and so is taken not to change HSE06's.", "The remaining notes are on the crystal's structure and ground state.", "Learned potentials relaxed some other structures of this formula and put them higher, and DFT didn't calculate them, so one may still be lower."]}, "run_times": {"this_property": ["HSE06 single point with band energies (20 atoms, 24 k-points, bands at 4 k-points): 18 s on 32 vCPUs (AMD EPYC).", "r²SCAN single point, 2 runs (20 atoms): 7 s (16 k-points) and 15 s (72 k-points) on 4 vCPUs (AMD EPYC).", "r²SCAN single point with band energies (20 atoms, 16 k-points, bands at 42 k-points): 14 s on 16 vCPUs (Intel Xeon).", "r²SCAN single point with band energies (20 atoms, 16 k-points, bands at 8 k-points): 18 s on 4 vCPUs (Intel Xeon).", "r²SCAN+SOC single point with band energies (20 atoms, 16 k-points, with a search for the band edges over many further k-points): 22 s on 16 vCPUs (Intel Xeon).", "Together these used 22 vCPU-minutes.", "Of these, the runs added for a study of the band edges with spin–orbit coupling (methods run: r²SCAN, r²SCAN+SOC) used 12 vCPU-minutes.", "A calculation may also rest on runs that weren't added for it."]}}